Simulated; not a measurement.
{"material": "amorphous W₆₇Si₃₃", "nominal_atomic_percent": {"Si": 33.0, "W": 67.0}, "how_its_cells_were_made": "The learned potential PET-MAD-S 1.6 cooled 6 melts of about 100 atoms (starting temperature 2800 to 3300 K) at 31 to 36 K/ps, with its pressure corrected to DFT's, to 45% of their starting temperature, and then to 300 K in a few ps. VASP, in r²SCAN at one k-point, without spin, then relaxed each glass's atoms and volume at 0 K. So fast a quench leaves more disorder than a real glass has, and the composition may really crystallise or unmix.", "cell": "Number 4 of 6. One cell's values scatter about the glass's.", "atoms_in_the_cell": {"Si": 33, "W": 67}, "structure": {"method": "A learned potential's quench, relaxed in r²SCAN by VASP.", "cubic_cell_side_angstrom": 11.493, "positions_angstrom": {"Si": [[2.74, 1.85, 7.6], [6.25, 4.47, 4.38], [10.84, 9.25, 3.09], [1.55, 0.78, 3.3], [8.6, 1.53, 11.29], [3.48, 0.69, 11.13], [2.71, 7.38, 3.75], [4.35, 7.69, 1.41], [0.55, 9.59, 6.59], [1.84, 6.52, 8.62], [9.21, 4.67, 1.64], [10.66, 9.23, 9.97], [0.66, 3.46, 11.36], [6.81, 0.94, 7.15], [6.18, 0.05, 2.8], [9.45, 6.27, 9.45], [4.44, 0.77, 6.37], [5.23, 3.36, 10.23], [3.67, 5.88, 5.56], [1.32, 4.4, 4.98], [9.39, 0.66, 2.72], [2.34, 10.43, 2.03], [5.31, 9.1, 3.27], [6.42, 7.46, 8.29], [3.51, 3.51, 0.65], [7.16, 5.6, 2.44], [4.01, 3.93, 3.37], [2.25, 5.27, 10.87], [8.01, 8.81, 10.73], [5.96, 2.58, 2.18], [6.14, 10.33, 10.45], [9.74, 3.36, 5.59], [8.62, 8.94, 8.48]], "W": [[10.47, 11.32, 11.22], [7.33, 3.51, 6.4], [7.51, 2.51, 9.16], [8.07, 11.43, 9.26], [5.68, 7.78, 10.58], [9.44, 4.1, 7.94], [1.52, 9.51, 4.3], [11.45, 5.53, 1.14], [11.1, 5.52, 6.43], [10.52, 10.91, 4.93], [7.84, 10.73, 0.91], [6.96, 8.11, 1.69], [10.46, 2.42, 1.36], [4.93, 0.89, 9.04], [1.23, 1.17, 0.58], [1.55, 9.01, 8.83], [5.81, 9.96, 7.95], [7.02, 5.16, 9.29], [9.36, 1.41, 7.22], [2.99, 7.6, 10.86], [3.95, 7.79, 8.01], [8.45, 6.68, 7.16], [9.51, 4.07, 10.68], [4.34, 5.53, 9.21], [3.81, 1.36, 2.09], [10.82, 4.4, 3.49], [1.59, 0.29, 9.28], [10.11, 8.18, 5.39], [8.37, 9.93, 3.45], [2.82, 2.39, 5.01], [10.7, 10.94, 8.19], [10.84, 1.94, 9.67], [0.24, 7.12, 10.59], [0.36, 2.63, 7.26], [7.24, 3.63, 0.46], [5.6, 2.04, 4.6], [4.97, 6.33, 3.42], [7.15, 7.87, 4.71], [3.19, 10.25, 6.99], [0.22, 4.72, 9.14], [4.94, 3.14, 7.47], [5.97, 5.98, 6.37], [1.25, 9.89, 11.4], [8.4, 10.27, 6.45], [3.75, 11.07, 4.12], [8.22, 3.14, 3.37], [8.3, 6.44, 0.15], [10.87, 7.69, 7.96], [1.37, 0.4, 5.94], [6.05, 1.15, 0.08], [6.11, 10.58, 5.29], [2.4, 4.52, 7.22], [3.75, 9.96, 9.84], [4.4, 8.37, 5.45], [5.42, 5.53, 0.46], [1.72, 7.42, 6.19], [9.33, 7.12, 2.8], [9.94, 8.82, 0.82], [2.73, 5.67, 1.82], [11.07, 1.85, 4.3], [1.11, 8.0, 1.77], [8.13, 0.99, 4.88], [8.73, 5.58, 4.82], [2.59, 3.0, 9.78], [1.62, 3.34, 2.59], [4.65, 10.13, 1.04], [0.24, 6.76, 3.97]]}}, "density": {"method": "The volume that VASP's r²SCAN gave after the learned potential's quench.", "known_error": "Against 31 measured amorphous metals it was 3% high on average, and its root-mean-square error in a change was 9%.", "g_per_cm3": 14.5}, "resistivity": {"method": "Calculated by the Kubo–Greenwood formula, in r²SCAN without spin, by our plane-wave PAW DFT code, at 500 eV on a shifted 3×3×3 mesh. The formula's delta function is broadened to a half-width of 0.1 eV at 1/e of its height. The conductivity is averaged over the axes. The structure is VASP's relaxed one, with no thermal motion, so the temperature enters only by the Fermi function. Spin–orbit coupling, localisation beyond the cell, and a real sample's impurities, voids and surfaces are left out.", "known_error": "It narrowly missed our bar on 93 measured amorphous metals with under 40% of Mn, Fe and Co. It was about 10% low on average, and the root-mean-square error of the logarithm was 26% (32% among films), against 53% for one constant. By a split made afterwards, the 71 that are based on transition metals give 21% against 28%, with 83% of clearly different pairs in the right order, where our bar is 85%. All ten that measure over 300 µΩ cm came out at 0.4 to 0.7 of that. Only one of the 93 held nitrogen, and none was a boride or phosphide of an early transition metal.", "cautions": ["Some of these results are doubtful; see the notes after them."], "at_300_k_microohm_cm": 198.0, "at_other_broadenings_microohm_cm": {"0.05 eV": 211.0, "0.2 eV": 179.0, "0.4 eV": 167.0}, "notes_on_the_results": {"cautions": ["In this cell, the program found no broadening at which the conductivity is level at 300 K.", "Among the checked alloys that were calculated at 100 to 200 µΩ cm, one constant did as well as this method (22%), so a small difference from another such alloy may not be real."]}}, "density_of_states": {"method": "Our sums over the same levels, in r²SCAN without spin, by our plane-wave PAW DFT code, each broadened by exp(−x²/s²) with s = 0.15 eV, and counting both spins.", "known_error": "It wasn't checked against measurements. A measured Sommerfeld coefficient is larger than the bare one, by the electrons' coupling to vibrations and spins.", "at_the_fermi_level_per_ev_and_atom": 0.49}, "run_times": ["r²SCAN ground state and Kubo–Greenwood sums in our DFT code (100 atoms): 182 s on 16 vCPUs (AMD EPYC)."]}